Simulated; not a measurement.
{"formula": "FeGe", "space_group": "P6/mmm", "property": "formation and cohesive energy", "units": {"formation energy": "eV per atom", "cohesive energy": "eV per atom"}, "notes": ["These energies are for 0 K, without zero-point motion, and without spin–orbit coupling unless their method names it.", "The starting structure is a calculated one from the Materials Project, with 6 atoms in the primitive cell.", "Each ground state has the lowest of a few collinear magnetic orders, which needn't be the real crystal's.", "A method without structure_from relaxed the crystal itself. Its time sums all of its runs on this crystal, with any search of magnetic orders. A method with structure_from starts from that ground state, whose runs its time leaves out, and so does one with relaxed_again_from, which then relaxes the crystal by its own method. Runs on elements and free atoms, which many crystals share, are mostly left out too. Machines differ, so like runs' times can differ severalfold. K-points are counted before symmetry."], "calculated": {"learned potentials": [{"method": "MACE-MPA-0 (a learned potential that was trained on PBE), at its own relaxed structure and not DFT's", "program": "UPET 0.3.1; MACE 0.3.16; ASE 3.30", "values": {"formation energy": -0.129}, "vCPU_hours": 0.52, "longest_run": "The learned potentials MACE-MPA-0, PET-MAD, PET-OMat and PET-OMATPES, relaxation in each (16 atoms): 49 s on 4 vCPUs (AMD EPYC)", "time_is_shared_with": ["PET-OMATPES", "PET-OMat"]}, {"method": "PET-OMat (a learned potential that was trained on PBE), at its own relaxed structure and not DFT's", "program": "UPET 0.3.1; MACE 0.3.16; ASE 3.30", "values": {"formation energy": -0.136}, "vCPU_hours": 0.52, "longest_run": "The learned potentials MACE-MPA-0, PET-MAD, PET-OMat and PET-OMATPES, relaxation in each (16 atoms): 49 s on 4 vCPUs (AMD EPYC)", "time_is_shared_with": ["PET-OMATPES", "MACE-MPA-0"]}, {"method": "PET-OMATPES (a learned potential that was trained on r²SCAN), at its own relaxed structure and not DFT's", "program": "UPET 0.3.1; MACE 0.3.16; ASE 3.30", "notes": ["In our tests against r²SCAN, PET-OMATPES's formation energies were typically 0.1 eV too high for each Fe (with a scatter of 0.15)."], "values": {"formation energy": -0.001}, "vCPU_hours": 0.52, "longest_run": "The learned potentials MACE-MPA-0, PET-MAD, PET-OMat and PET-OMATPES, relaxation in each (16 atoms): 49 s on 4 vCPUs (AMD EPYC)", "time_is_shared_with": ["PET-OMat", "MACE-MPA-0"]}], "the local density approximation": [{"method": "LDA", "program": "our DFT code", "notes": ["Its PAW files were made for PBE, and in tests two programs' LDA formation energies typically differed by 0.01 eV per atom, and by 0.02 in oxides."], "values": {"formation energy": -0.159}, "magnetic_order": "antiferromagnetic", "vCPU_hours": 0.92, "longest_run": "Our DFT code, LDA single point (12 atoms, 245 k-points, spin-polarised, light settings): 2.4 min on 4 vCPUs (AMD EPYC)"}], "GGAs": [{"method": "AM05", "program": "VASP 6.6.1", "values": {"formation energy": -0.179}, "magnetic_order": "antiferromagnetic", "notes_on_the_results": {"notes": ["Its formation energy is from hcp Fe (space group P6_3/mmc, antiferromagnetic in AM05, unlike the real metal; AM05 puts this form 46 meV per atom lower than bcc Fe) and Ge (space group Fd-3m)."]}}, {"method": "BLYP", "program": "our DFT code", "values": {"formation energy": 0.006}, "magnetic_order": "antiferromagnetic", "vCPU_hours": 0.76, "longest_run": "Our DFT code, BLYP single point (12 atoms, 216 k-points, spin-polarised, light settings): 32 s on 4 vCPUs (AMD EPYC)"}, {"method": "PBE", "program": "VASP 6.6.1", "values": {"formation energy": -0.122}, "magnetic_order": "antiferromagnetic"}, {"method": "PBE", "program": "our DFT code", "values": {"formation energy": -0.127}, "magnetic_order": "antiferromagnetic", "vCPU_hours": 0.95, "longest_run": "Our DFT code, PBE relaxation (12 atoms, 320 k-points, spin-polarised, 4 steps): 75 s on 16 vCPUs (Intel Xeon)"}, {"method": "PBEsol", "program": "our DFT code", "values": {"formation energy": -0.183}, "magnetic_order": "antiferromagnetic", "vCPU_hours": 1.2, "longest_run": "Our DFT code, PBEsol single point (12 atoms, 245 k-points, spin-polarised, light settings): 2.5 min on 4 vCPUs (AMD EPYC)", "notes_on_the_results": {"notes": ["Its formation energy is from hcp Fe (space group P6_3/mmc, antiferromagnetic in PBEsol, unlike the real metal; PBEsol puts this form 37 meV per atom lower than bcc Fe) and Ge (space group Fd-3m)."]}}, {"method": "PBEsol", "program": "VASP 6.6.1", "values": {"formation energy": -0.179}, "magnetic_order": "antiferromagnetic", "notes_on_the_results": {"notes": ["Its formation energy is from hcp Fe (space group P6_3/mmc, antiferromagnetic in PBEsol, unlike the real metal; PBEsol puts this form 36 meV per atom lower than bcc Fe) and Ge (space group Fd-3m)."]}}, {"method": "revPBE", "program": "our DFT code", "values": {"formation energy": -0.097}, "magnetic_order": "antiferromagnetic", "vCPU_hours": 1.2, "longest_run": "Our DFT code, revPBE relaxation (12 atoms, 320 k-points, spin-polarised, 7 steps): 2.3 min on 16 vCPUs (AMD EPYC)"}, {"method": "RPBE", "program": "our DFT code", "values": {"formation energy": -0.086}, "magnetic_order": "antiferromagnetic", "vCPU_hours": 0.93, "longest_run": "Our DFT code, RPBE single point (12 atoms, 216 k-points, spin-polarised, light settings): 32 s on 4 vCPUs (AMD EPYC)"}], "GGAs with dispersion forces": [{"method": "BEEF-vdW", "program": "VASP 6.6.1", "values": {"formation energy": -0.046}, "magnetic_order": "antiferromagnetic"}, {"method": "optB88-vdW", "program": "VASP 6.6.1", "values": {"formation energy": -0.092}, "magnetic_order": "antiferromagnetic"}, {"method": "PBE+D3", "program": "our DFT code", "values": {"formation energy": -0.174}, "magnetic_order": "antiferromagnetic", "vCPU_hours": 0.87, "longest_run": "Our DFT code, PBE+D3 single point (12 atoms, 245 k-points, spin-polarised, light settings): 1.9 min on 4 vCPUs (AMD EPYC)"}, {"method": "rev-vdW-DF2", "program": "VASP 6.6.1", "values": {"formation energy": -0.125}, "magnetic_order": "antiferromagnetic"}, {"method": "revPBE+D3", "program": "our DFT code", "values": {"formation energy": -0.187}, "magnetic_order": "antiferromagnetic", "vCPU_hours": 0.93, "longest_run": "Our DFT code, revPBE+D3 single point (12 atoms, 245 k-points, spin-polarised, light settings): 43 s on 16 vCPUs (AMD EPYC)"}, {"method": "rVV10", "program": "VASP 6.6.1", "values": {"formation energy": -0.059}, "magnetic_order": "antiferromagnetic"}, {"method": "vdW-DF-cx", "program": "VASP 6.6.1", "values": {"formation energy": -0.164}, "magnetic_order": "antiferromagnetic"}, {"method": "vdW-DF2", "program": "VASP 6.6.1", "values": {"formation energy": 0.072}, "magnetic_order": "antiferromagnetic"}, {"method": "vdW-DF3-opt2", "program": "VASP 6.6.1", "values": {"formation energy": -0.131}, "magnetic_order": "antiferromagnetic"}, {"method": "BEEF-vdW, with its ensemble's spread", "program": "VASP 6.6.1", "relaxed_again_from": "r²SCAN", "magnetic_order_of_its_ground_state": "antiferromagnetic, undecided", "uncertainty_of_the_calculation": {"formation energy": 0.1}, "values": {"formation energy": -0.047}}], "meta-GGAs": [{"method": "LAK", "program": "VASP 6.6.1", "values": {"formation energy": 0.146}, "magnetic_order": "ferromagnetic"}, {"method": "MS2", "program": "VASP 6.6.1", "notes": ["In our tests on magnetic metals, MS2's runs in VASP on one structure settled in states up to 0.17 eV per atom apart."], "values": {"formation energy": -0.172}, "magnetic_order": "antiferromagnetic"}, {"method": "revTPSS", "program": "VASP 6.6.1", "notes": ["In our tests this functional took one or more elements, which it isn't run on, to energies that seem too low by over 0.1 eV per atom. A compound could do the same."], "values": {"formation energy": -0.177}, "magnetic_order": "antiferromagnetic"}, {"method": "r²SCAN", "program": "our DFT code", "values": {"formation energy": 0.008, "cohesive energy": 4.26}, "magnetic_order": "antiferromagnetic, undecided", "vCPU_hours": 0.8, "longest_run": "Our DFT code, r²SCAN relaxation (12 atoms, 256 k-points, spin-polarised, 7 steps): 1.7 min on 4 vCPUs (Intel Xeon 6975P-C)"}, {"method": "r²SCAN", "program": "VASP 6.6.1", "values": {"formation energy": 0.003, "cohesive energy": 4.26}, "magnetic_order": "antiferromagnetic, undecided"}, {"method": "r²SCAN", "program": "ABINIT 10.8.3", "values": {"formation energy": 0.009}, "magnetic_order": "antiferromagnetic, undecided"}, {"method": "r²SCAN+D3", "program": "our DFT code", "values": {"formation energy": -0.011}, "magnetic_order": "antiferromagnetic, undecided", "vCPU_hours": 1.6, "longest_run": "Our DFT code, r²SCAN+D3 relaxation (12 atoms, 256 k-points, spin-polarised, 7 steps): 87 s on 16 vCPUs (Intel Xeon)"}, {"method": "r²SCAN+D4", "program": "our DFT code", "values": {"formation energy": -0.006}, "magnetic_order": "antiferromagnetic, undecided", "vCPU_hours": 0.92, "longest_run": "Our DFT code, r²SCAN+D4 relaxation (12 atoms, 256 k-points, spin-polarised, 7 steps): 38 s on 16 vCPUs (Intel Xeon)"}, {"method": "r²SCAN+rVV10", "program": "our DFT code", "values": {"formation energy": -0.007, "cohesive energy": 4.5}, "magnetic_order": "antiferromagnetic, undecided", "vCPU_hours": 1.4, "longest_run": "Our DFT code, r²SCAN+rVV10 relaxation (12 atoms, 256 k-points, spin-polarised, 7 steps): 61 s on 16 vCPUs (AMD EPYC)"}], "hybrid functionals": [{"method": "B3LYP", "program": "our DFT code", "values": {"formation energy": 0.085}, "magnetic_order": "ferromagnetic", "vCPU_hours": 15, "longest_run": "Our DFT code, B3LYP relaxation (12 atoms, 75 k-points, spin-polarised, 5 steps): 14 min on 16 vCPUs (Intel Xeon)"}, {"method": "HSE06", "program": "our DFT code", "values": {"formation energy": 0.004}, "magnetic_order": "ferromagnetic", "vCPU_hours": 9.8, "longest_run": "Our DFT code, HSE06 relaxation (12 atoms, 75 k-points, spin-polarised, 6 steps): 14 min on 16 vCPUs (Intel Xeon)"}, {"method": "HSE06+D3", "program": "our DFT code", "values": {"formation energy": -0.025}, "magnetic_order": "ferromagnetic, undecided", "vCPU_hours": 11, "longest_run": "Our DFT code, HSE06+D3 relaxation (12 atoms, 75 k-points, spin-polarised, 7 steps): 17 min on 16 vCPUs (Intel Xeon)"}, {"method": "HSEsol", "program": "our DFT code", "values": {"formation energy": -0.013}, "magnetic_order": "ferromagnetic, undecided", "vCPU_hours": 7.2, "longest_run": "Our DFT code, HSEsol relaxation (6 atoms, 150 k-points, spin-polarised, 4 steps): 6.1 min on 16 vCPUs (AMD EPYC)"}, {"method": "PBE0", "program": "our DFT code", "values": {"formation energy": 0.014}, "magnetic_order": "ferromagnetic", "vCPU_hours": 15, "longest_run": "Our DFT code, PBE0 relaxation (6 atoms, 150 k-points, spin-polarised, 7 steps): 18 min on 16 vCPUs (Intel Xeon)"}, {"method": "r²SCAN0", "program": "our DFT code", "values": {"formation energy": 0.056}, "magnetic_order": "ferromagnetic", "vCPU_hours": 13, "longest_run": "Our DFT code, r²SCAN0 relaxation (12 atoms, 75 k-points, spin-polarised, 5 steps): 11 min on 16 vCPUs (AMD EPYC)"}, {"method": "r²SCANh", "program": "our DFT code", "values": {"formation energy": 0.05}, "magnetic_order": "ferromagnetic, undecided", "vCPU_hours": 7.2, "longest_run": "Our DFT code, r²SCANh relaxation (6 atoms, 150 k-points, spin-polarised, 8 steps): 6.9 min on 16 vCPUs (AMD EPYC)"}], "the RPA": [{"method": "RPA", "program": "VASP 6.6.1", "structure_from": "r²SCAN", "magnetic_order_of_its_ground_state": "antiferromagnetic, undecided", "uncertainty_of_the_calculation": {"formation energy": 0.05, "cohesive energy": 0.31}, "notes": ["In our two tests on magnetic alloys the RPA was no surer than r²SCAN.", "The RPA's orbitals, r²SCAN's and not PBEsol's, were chosen here partly because they matched measured energies and volumes slightly better, in tests that may have included this crystal."], "values": {"formation energy": -0.04, "cohesive energy": 4.08}}]}, "without_a_value": [{"methods": ["optB86b-vdW in VASP"], "why": "It ran, and gave no value of this that we count. Its report says: Elemental Fe couldn't be calculated in optB86b-vdW, so there is no formation energy."}, {"methods": ["PBE+U in our DFT code"], "why": "Our set-up doesn't run it: PBE+U's Hubbard U and elements' energies were fitted to oxides, and don't hold in an alloy."}, {"methods": ["SCAN in VASP"], "why": "Our set-up doesn't run it."}, {"methods": ["r²SCAN-L in VASP"], "why": "It gave no result. The electrons did not reach self-consistency."}, {"methods": ["OFR2 in VASP"], "why": "It gave no result. The electrons settled in another state when the bands were calculated."}, {"methods": ["AFQMC on cohesion, on r²SCAN in our DFT code"], "why": "Our set-up doesn't run it: As it's set up here, AFQMC walks closed shells at one k-point, so it takes only an insulator without moments, and this crystal isn't one."}, {"methods": ["diffusion Monte Carlo on cohesion, on r²SCAN in our DFT code"], "why": "Our set-up doesn't run it: As it's set up here, diffusion Monte Carlo takes only an insulator without moments, and this crystal isn't one."}]}